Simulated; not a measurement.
{"formula": "Ba3Pd2Bi7", "space_group": "Cmmm", "property": "optical response and colour of a metal", "method": {"name": "r²SCAN+rVV10", "program": "dft", "known_error": "In our tests on 21 metals, its reflectance near 633 nm missed the measured one by 4 percentage points in the median, but by 19 to 28 in copper, TiN and AuAl₂, and in an earlier test by 38 in VN."}, "notes": ["The spectrum is that of independent particles, without local fields or spin–orbit coupling. The free electrons' damping isn't calculated, but taken as 0.1 eV. The transitions between bands are smeared by 0.1 eV, and their lifetimes, which would smooth peaks and dips, are left out.", "A reflectance is a flat surface's at normal incidence, and the colour is that of its mirror reflection in daylight. They and ε are means over polarisations. The film is free-standing and has that mean ε, and the sunlight is AM1.5G. The sphere is far smaller than the wavelength, and a value for a range is a mean over photon energy.", "The lowest plasmon is taken as the first energy at which ε₁ rises through zero with an ε₂ under 2, or under 5 if that zero is sharp. The strongest peak of energy loss can lie far higher. Over 8 eV ε₁ often grazes zero, so the plasmon can be many eV wide, and another zero could have counted. Its energy hasn't been tested against measurement."], "structure": {"cell": {"a": 5.113, "b": 29.48, "c": 5.028}, "sites": [["Ba", "2a", 0, 0, 0], ["Ba", "4j", 0, 0.3167, 0.5], ["Pd", "4i", 0, 0.1269, 0], ["Bi", "2c", 0.5, 0, 0.5], ["Bi", "4i", 0, 0.2208, 0], ["Bi", "4i", 0, 0.4121, 0], ["Bi", "4j", 0, 0.0865, 0.5]], "relaxed_in": "r²SCAN+rVV10", "starting_structure": "a calculated one from the Alexandria database"}, "values": {"unscreened_plasma_energy_of_free_electrons_eV": 3.62, "least_unscreened_plasma_energy_over_polarisations_eV": 1.74, "polarisation_of_plasmon_and_onset": "along a", "lowest_plasmon_eV": 10.45, "interband_onset_eV": null, "reflectance_percent": {"450 nm": 53, "550 nm": 56, "633 nm": 58, "650 nm": 58}, "permittivity_at_633_nm": {"ε1": -4.2, "ε2": 18}, "interband_ε2": {"0.5 eV": 54, "0.75 eV": 38, "1 eV": 32, "1.25 eV": 30, "1.5 eV": 23, "2 eV": 17, "3 eV": 9.2, "5 eV": 6.2}, "plasmonic_quality_−ε1/ε2_at_633_nm": 0.23, "colour_CIELAB": {"L*": 79, "a*": 1, "b*": 3, "C*": 3}, "sunlight_absorbed_by_an_opaque_piece_percent": 40, "daylight_through_a_10_nm_film_percent": 28, "width_of_hyperbolic_range_eV": 0.0, "absorption_of_a_small_sphere_in_water_um2_per_um3": {"400 to 700 nm": 20, "700 to 1350 nm": 5.2}, "mean_interband_ε2_from_800_to_2500_nm": 33}, "ground_state": {"method": "r²SCAN+rVV10", "program": "dft", "energy_above_hull_meV_per_atom": 42, "magnetic_order": "none"}, "notes_on_the_results": {"notes": ["The free electrons' plasma energy is 3.62 eV (4.4 along a, 1.7 along b and 4.1 along c). The plasmon is given for light polarised along a, where the crystal conducts best. With the transitions between bands, the lowest plasmon lies at 10.45 eV, where that polarisation's ε₁ rises through zero and ε₂, with the free electrons' part, is 0.79.", "For light polarised along a, the ε₂ of the transitions between bands is already over 1 at 0.3 eV, the lowest energy that is looked at, so no onset is given. A clear window, in which it stays under 1 just above the plasmon, is looked for only where the plasmon lies under 5 eV.", "At 633 nm, by axis, ε is −9.1 + 19i along a, 0.51 + 23i along b and −4.0 + 12i along c. Depending on the polarisation, it reflects 64% along a, 56% along b and 54% along c, a contrast of 10 points.", "The absorption of a small sphere of it in water has no strong, clear peak between 0.5 and 5 eV, but rises to 81 μm² per μm³ by 5 eV. The sphere's plasmon needs ε₁ near −3.5 and a small ε₂.", "From 0.40 eV to 2.03 eV, ε₁ is negative for one polarisation and positive for another, and that is the widest of several such stretches. But to count as hyperbolic it has to be larger in size than ε₂ in both, and no such range is 0.05 eV wide. Within that stretch it comes nearest at 0.82 eV, where ε is −27 + 41i along a, 19 + 28i along b and −24 + 38i along c."]}, "run_times": {"this_property": ["r²SCAN+rVV10 single point with independent-particle optics (12 atoms, 144 k-points, 72-point k-mesh for the optics, 215 bands, k·p interpolation between the k-points): 58 s on 16 vCPUs (AMD EPYC)."]}}